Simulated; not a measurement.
{"formula": "Ni4Nb2O9", "space_group": "Pbcn", "property": "band gap and magnetic moments under pressure", "method": {"name": "r²SCAN+U (U = 2.4 eV on Ni), from cells of slightly less and more volume with the shape and atoms relaxed, at 0 K", "program": "dft", "known_error": "In our tests of r²SCAN on nine mostly stiff crystals without moments, the gap's dE/d ln V was on average 1.0 eV from the measured one and its dE/dP 7 meV per GPa, though a soft crystal's error per GPa can be many times that, and those tests say nothing of a magnet's slopes."}, "notes": ["The remaining notes are on the crystal's structure and ground state.", "In our tests on oxides of divalent Mn or Ni, the gap in r²SCAN with a U was mostly too narrow, by up to 1.8 eV.", "r²SCAN+U can choose the wrong magnetic order, or give one to a crystal that really has none."], "caution": "Some of these results are doubtful; see the notes after them.", "structure": {"cell": {"a": 8.734, "b": 5.078, "c": 14.343}, "sites": [["Ni", "8d", 0.1638, -0.004, 0.187], ["Ni", "8d", 0.1649, 0.0067, 0.502], ["Nb", "8d", 0.0303, 0.5041, 0.8551], ["O", "4c", 0, 0.785, 0.25], ["O", "8d", 0.0048, 0.1652, 0.0856], ["O", "8d", 0.1491, 0.348, 0.2512], ["O", "8d", 0.1654, 0.3338, 0.5967], ["O", "8d", 0.1698, 0.3288, 0.9274]], "relaxed_in": "r²SCAN+U (U = 2.4 eV on Ni)", "starting_structure": "a measured one from the Crystallography Open Database"}, "values": {"gap_slope_with_pressure_meV_per_GPa": 5.7, "gap_slope_with_log_volume_eV": -1.03, "least_direct_gap_slope_with_log_volume_eV": -0.37, "log_moment_slope_with_log_volume": 0.09, "hydrostatic_bulk_modulus_GPa": 180}, "ground_state": {"method": "r²SCAN+U", "program": "dft", "energy_above_hull_meV_per_atom": 12, "band_gap_eV": 2.83, "magnetic_order": "ferrimagnetic"}, "notes_on_the_results": {"notes": ["With 2% less and more volume (steps of 0.02 in ln V), and the shape and atoms relaxed, in the same magnetic order, the pressure changes by +3.74 and −3.45 GPa, which is a bulk modulus of 180 GPa. Each 1% of volume changes a by 0.40%, b by 0.30% and c by 0.30%.", "The r²SCAN+U gap changes by +20 meV when squeezed and by −22 meV when stretched, so dE/d ln V is −1.03 eV and dE/dP is 5.7 meV per GPa.", "The least direct gap changes by +5 meV when squeezed and by −9 meV when stretched, so its dE/d ln V is −0.37 eV and its dE/dP is 2.0 meV per GPa. The two sides differ, so that slope is rough.", "The integral of the spin density's size, which is 0.51 μB per atom, changes by −0.18% when squeezed and by +0.17% when stretched, so d ln m/d ln V is 0.09.", "A slope of under 1 eV in the volume is within the method's error, so even its sign is unsure.", "The remaining notes are on the crystal's structure and ground state.", "Its opposed Ni moments are equal, as in an antiferromagnet, and it counts as ferrimagnetic only because no symmetry relates their sites."]}, "run_times": {"this_property": ["r²SCAN+U relaxation in a fixed cell, 6 runs (60 atoms, 60 k-points, spin-polarised): from 1.9 min (3 steps) to 3.9 min (5 steps) on 16 vCPUs (AMD EPYC), summing to 17 min.", "r²SCAN+U single point with band energies, 3 runs (60 atoms, 60 k-points, bands at 43 k-points, spin-polarised): 1.8 to 2.5 min each on 16 vCPUs (AMD EPYC), summing to 6.2 min.", "Together these used 6.2 vCPU-hours."]}}